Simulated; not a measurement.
{"property": "core-level binding energies and their shifts (XPS)", "surface": "W(110), with half a layer of O in threefold hollows (2×1)", "species": "RuO4 (ruthenium tetroxide), after a reaction on the surface. It is split into O2Ru (bonded to the surface's W) and 2 × O (bonded to the surface's W). Within the adsorbate 2 Ru–O bonds opened.", "structure_from": "r²SCAN+rVV10 in our DFT code relaxed it, after a search with a learned potential. That search was for the whole adsorbate and met this product on the way, so other products may lie lower, and the barrier to it wasn't calculated. In that functional it lies at -10.00 eV from the clean slab and the free adsorbate.", "series": ["Core levels of the products of the adsorption of compounds of Ru on W(110), with half a layer of O in threefold hollows (2×1), changing the ligands", "Core levels of the products of the adsorption of RuO4 on metals with adsorbed O, changing the metal, with its usual cover of O"], "slab": "The slab was cut from the bulk crystal, with 4 atomic layers. The lowest 2 are held at the bulk's places. Here its cell has 64 W, 12 O and Ru in all, on 1.13 nm², which makes 0.88 of the added species per nm².", "definition": "A binding energy is the energy that takes one electron out of that atom's core shell, with the other electrons relaxed and the nuclei held, as in the main line of an X-ray photoelectron spectrum (XPS). It counts from the Fermi level. For a shift from a gas, the clean face's work function is added. A shift is this line less the other, so that a positive one is a higher binding energy. Its initial-state part is the change in the depth of the shell's Kohn–Sham level without a hole, and its final-state part is the rest, which is negative where the hole is better screened. Satellites, multiplets and vibrations are left out.", "method": "Plane-wave PAW DFT in VASP 6.6.1, in r²SCAN, RPBE and PBEsol, all on that one structure, with a cutoff of 450 eV, real-space projectors, Gaussian smearing of 0.15 eV, a Γ-centred 3×3 mesh, and the Coulomb kernel cut off across the vacuum. The PAW files are W_sv_GW, O and Ru. Each energy is the difference of two self-consistent total energies, with and without the hole (ΔSCF). The hole is spherical and has no spin, and the rest of the core is frozen. The runs have no spin. The electron goes to the Fermi level. Our own classical correction, for a charge and its mirror image with the calculated dipole, takes out the repulsion of the hole's periodic images. Charges are Bader's, from critic2, and count the hole's own. They're only a rough guide to a shift, since a hole makes its atom's basin swell, and the border between two atoms of one element moves easily. So a species' gain of Bader electrons overstates what the hole draws from the slab, most of all where its atom is bonded to the surface. A bond here is a distance within about 0.4 Å of the sum of two covalent radii.", "scale": "The calculation gives only differences, so each functional is made to match one measured line of each element, which no shift depends on: Ru 3d5/2 at 280 eV from the Fermi level in ruthenium (as given by the X-Ray Data Booklet); O 1s at 539.9 eV in H2O gas (as given by Ozaki et al., 2016); W 4f7/2 at 31.4 eV from the Fermi level in tungsten (as given by the X-Ray Data Booklet).", "known_errors": "Our lab check was on faces of metals, clean and with atoms or small molecules. r²SCAN missed 19 measured shifts of the substrate's own top atoms by 0.07 eV on average, or 20% of their mean size (RPBE by 0.06 eV and PBEsol by 0.06 eV), and by 0.1 at most, and had the right sign in 15 of the 15 of 0.2 eV or more. It missed 34 binding energies by 0.20 eV on average, or 0.05% (RPBE by 0.26 eV and PBEsol by 0.27 eV), and by 0.7 at most. In a change of those from one species or surface to another it missed by 0.29 eV, or 23% of the changes' mean size. That met our own marks. It had no case like this one, with such a species on this sort of substrate, so these values' errors may be larger. A transition metal's own line in a compound is less sure: r²SCAN missed 6 measured shifts of Ti, Cr, Fe and Co between gases by 0.45 eV on average, or 18% (HSE06 by 0.30 eV). The scale of Ru is set in a metallic crystal, and carries over to other materials less well. On such scales r²SCAN's binding energies of gases were off from measurements by -0.1 to +0.1 eV for Sn, -1.2 to -0.3 eV for Ti, -1.1 to -0.3 eV for Cr, +0.3 to +0.4 eV for Fe and +0.2 to +0.9 eV for Co (at most 0.3%), and no other element was tested. A distance between such a line and another element's has that error too, and shifts between like compounds should be surer. On the molecules by which we chose the PAW files, r²SCAN's shifts differed on average from those of all-electron PySCF, whose whole core relaxes, by 0.34 eV for Ru (5%; 3 molecules; 0.07 eV in the final-state part alone), 0.03 eV for O (2%; 8 molecules; 0.05 eV in the final-state part alone) and 0.07 eV for W (1%; 4 molecules; 0.03 eV in the final-state part alone). In tests on Al, Cu or Ru, a line moved by 0.02 eV on average and 0.07 at most with the holes twice as far apart, at the same coverage (6 holes, in PBEsol); by 0.01 eV on average and 0.02 at most with a finer k-mesh (6 holes, in PBEsol); by 0.04 eV on average and 0.14 at most with a cutoff of 600 eV and exact projectors (6 holes, in r²SCAN). At the top of a tall species the holes' distance moved one by 0.11 eV. No thicker slab of a metal was tested. No shift of a surface species from a free molecule was checked against measurements, and such a one also has the error of the face's vacuum level. The lines are for this coverage, and include the field of the species in the other cells. In three PBEsol tests outside metals, a quarter of the coverage moved a line by 0.14 to 0.37 eV, or 14 to 27% of the species' change to the vacuum level. A line also depends on its structure: bonds 0.02 Å shorter moved one molecule's Hf 4f by 0.22 eV.", "not_calculated": "The lines of 1 further sort of atom in or beside the species.", "substrate": {"about": "Its own lines are of a hole in a supercell of 64 atoms of the bulk crystal, at the slab's calculated lattice. The scales' crystals have lattices of their own, so even a pure metal's line can differ a little from the one that sets its scale.", "binding_energy_eV": {"W 4f7/2": {"r²SCAN": 31.39, "RPBE": 31.39, "PBEsol": 31.39}}, "clean_face's_work_function_eV": {"r²SCAN": 5.08, "RPBE": 4.87, "PBEsol": 5.15}, "work_function_with_the_species_in_r²SCAN_eV": 5.31}, "lines": [{"line": "Ru 3d5/2", "atom": "Ru1", "which_is": "Ru in O2Ru, bonded to 2 O, and to 3 W of the surface", "atoms_like_it_with_itself": 1, "bond_lengths_ang": {"O": [1.96, 2.12], "surface W": [2.36, 2.54, 2.59]}, "height_over_the_clean_face's_outermost_heavy_atom_ang": 0.6, "binding_energy_eV": {"r²SCAN": 279.11, "RPBE": 279.12, "PBEsol": 279.13}, "shifts": [{"from": "free RuO4's Ru bonded to 4 O", "eV": {"r²SCAN": -11.46, "RPBE": -10.88, "PBEsol": -10.56}, "initial-state_part_in_r²SCAN_eV": -7.23, "final-state_part_in_r²SCAN_eV": -4.23}], "in_r²SCAN": {"bader_charge_without_and_with_the_hole_e": [0.26, 0.04], "species'_gain_of_bader_electrons_with_the_hole": 1.12, "correction_for_the_hole's_images_already_included_eV": 0.0}}, {"line": "O 1s", "atom": "O2", "which_is": "O, bonded to 3 W of the surface", "atoms_like_it_with_itself": 2, "bond_lengths_ang": {"surface W": [2.0, 2.04, 2.11]}, "height_over_the_clean_face's_outermost_heavy_atom_ang": 0.1, "binding_energy_eV": {"r²SCAN": 530.18, "RPBE": 530.28, "PBEsol": 530.48}, "shifts": [{"from": "free RuO4's O bonded to Ru", "eV": {"r²SCAN": -4.06, "RPBE": -4.0, "PBEsol": -3.79}, "initial-state_part_in_r²SCAN_eV": -1.23, "final-state_part_in_r²SCAN_eV": -2.83}], "in_r²SCAN": {"bader_charge_without_and_with_the_hole_e": [-1.07, -0.74], "species'_gain_of_bader_electrons_with_the_hole": 0.69, "range_of_the_like_atoms'_initial-state_shifts_from_this_one_eV": [0.0, 0.1], "correction_for_the_hole's_images_already_included_eV": 0.0}}, {"line": "O 1s", "atom": "O3", "which_is": "O in O2Ru, bonded to Ru, and to 3 W of the surface", "atoms_like_it_with_itself": 1, "bond_lengths_ang": {"Ru": [2.12], "surface W": [2.08, 2.13, 2.15]}, "height_over_the_clean_face's_outermost_heavy_atom_ang": 0.2, "binding_energy_eV": {"r²SCAN": 530.6, "RPBE": 530.71, "PBEsol": 530.93}, "shifts": [{"from": "free RuO4's O bonded to Ru", "eV": {"r²SCAN": -3.63, "RPBE": -3.57, "PBEsol": -3.33}, "initial-state_part_in_r²SCAN_eV": -0.82, "final-state_part_in_r²SCAN_eV": -2.81}], "in_r²SCAN": {"bader_charge_without_and_with_the_hole_e": [-1.09, -0.74], "species'_gain_of_bader_electrons_with_the_hole": 0.72, "correction_for_the_hole's_images_already_included_eV": 0.0}}, {"line": "O 1s", "atom": "O4", "which_is": "O in O2Ru, bonded to Ru, and to 2 W of the surface", "atoms_like_it_with_itself": 1, "bond_lengths_ang": {"Ru": [1.96], "surface W": [2.04, 2.15]}, "height_over_the_clean_face's_outermost_heavy_atom_ang": 0.5, "binding_energy_eV": {"r²SCAN": 529.98, "RPBE": 530.12, "PBEsol": 530.33}, "shifts": [{"from": "free RuO4's O bonded to Ru", "eV": {"r²SCAN": -4.25, "RPBE": -4.16, "PBEsol": -3.94}, "initial-state_part_in_r²SCAN_eV": -1.28, "final-state_part_in_r²SCAN_eV": -2.97}], "in_r²SCAN": {"bader_charge_without_and_with_the_hole_e": [-1.0, -0.7], "species'_gain_of_bader_electrons_with_the_hole": 0.77, "correction_for_the_hole's_images_already_included_eV": 0.0}}, {"line": "W 4f7/2", "atom": "W5", "which_is": "surface W bonded to 2 O and 10 W, and to O and Ru of the species", "atoms_like_it_with_itself": 1, "bond_lengths_ang": {"O": [2.07, 2.08], "W": "2.66 to 3.57", "species O": [2.15], "species Ru": [2.54]}, "height_over_the_clean_face's_outermost_heavy_atom_ang": -1.0, "binding_energy_eV": {"r²SCAN": 31.76, "RPBE": 31.75, "PBEsol": 31.74}, "shifts": [{"from": "the substrate's own line", "eV": {"r²SCAN": 0.37, "RPBE": 0.35, "PBEsol": 0.35}, "initial-state_part_in_r²SCAN_eV": 0.42, "final-state_part_in_r²SCAN_eV": -0.05}], "in_r²SCAN": {"bader_charge_without_and_with_the_hole_e": [0.97, 0.43], "correction_for_the_hole's_images_already_included_eV": 0.0}}, {"line": "W 4f7/2", "atom": "W6", "which_is": "surface W bonded to 2 O and 10 W, and to O and Ru of the species", "atoms_like_it_with_itself": 1, "bond_lengths_ang": {"O": [1.98, 2.17], "W": "2.76 to 3.37", "species O": [2.13], "species Ru": [2.59]}, "height_over_the_clean_face's_outermost_heavy_atom_ang": -1.0, "binding_energy_eV": {"r²SCAN": 32.06, "RPBE": 32.03, "PBEsol": 32.02}, "shifts": [{"from": "the substrate's own line", "eV": {"r²SCAN": 0.67, "RPBE": 0.64, "PBEsol": 0.63}, "initial-state_part_in_r²SCAN_eV": 0.82, "final-state_part_in_r²SCAN_eV": -0.15}], "in_r²SCAN": {"bader_charge_without_and_with_the_hole_e": [1.06, 0.53], "correction_for_the_hole's_images_already_included_eV": 0.0}}, {"line": "W 4f7/2", "atom": "W7", "which_is": "surface W bonded to O and 10 W, and to 2 O of the species", "atoms_like_it_with_itself": 1, "bond_lengths_ang": {"O": [2.07], "W": "2.67 to 3.25", "species O": [2.0, 2.15]}, "height_over_the_clean_face's_outermost_heavy_atom_ang": -1.1, "binding_energy_eV": {"r²SCAN": 31.95, "RPBE": 31.91, "PBEsol": 31.9}, "shifts": [{"from": "the substrate's own line", "eV": {"r²SCAN": 0.56, "RPBE": 0.52, "PBEsol": 0.5}, "initial-state_part_in_r²SCAN_eV": 0.67, "final-state_part_in_r²SCAN_eV": -0.11}], "in_r²SCAN": {"bader_charge_without_and_with_the_hole_e": [1.0, 0.45], "correction_for_the_hole's_images_already_included_eV": 0.0}}, {"line": "W 4f7/2", "atom": "W8", "which_is": "surface W bonded to O and 10 W, and to O and Ru of the species", "atoms_like_it_with_itself": 1, "bond_lengths_ang": {"O": [2.08], "W": "2.61 to 3.57", "species O": [2.08], "species Ru": [2.36]}, "height_over_the_clean_face's_outermost_heavy_atom_ang": -1.2, "binding_energy_eV": {"r²SCAN": 31.62, "RPBE": 31.59, "PBEsol": 31.58}, "shifts": [{"from": "the substrate's own line", "eV": {"r²SCAN": 0.23, "RPBE": 0.2, "PBEsol": 0.19}, "initial-state_part_in_r²SCAN_eV": 0.22, "final-state_part_in_r²SCAN_eV": 0.01}], "in_r²SCAN": {"bader_charge_without_and_with_the_hole_e": [0.74, 0.17], "correction_for_the_hole's_images_already_included_eV": 0.0}}, {"line": "W 4f7/2", "atom": "W9", "which_is": "surface W bonded to O and 10 W, and to O of the species", "atoms_like_it_with_itself": 4, "bond_lengths_ang": {"O": [2.11], "W": "2.66 to 3.33", "species O": [2.04]}, "height_over_the_clean_face's_outermost_heavy_atom_ang": -1.1, "binding_energy_eV": {"r²SCAN": 31.76, "RPBE": 31.73, "PBEsol": 31.73}, "shifts": [{"from": "the substrate's own line", "eV": {"r²SCAN": 0.37, "RPBE": 0.34, "PBEsol": 0.34}, "initial-state_part_in_r²SCAN_eV": 0.49, "final-state_part_in_r²SCAN_eV": -0.12}], "in_r²SCAN": {"bader_charge_without_and_with_the_hole_e": [0.8, 0.25], "range_of_the_like_atoms'_initial-state_shifts_from_this_one_eV": [-0.14, 0.09], "correction_for_the_hole's_images_already_included_eV": 0.0}}], "agreement_of_the_functionals": {"shifts_whose_sign_they_agree_on": 9, "shifts_whose_sign_they_disagree_on": 0, "their_mean_span": "0.22 eV, or 8% of the shifts' mean size"}, "clean_face's_top_atoms'_binding_energies_in_r²SCAN_eV": ["O bonded to 3 W, 0.0 Å deep: 530.49", "W bonded to 2 O and 10 W, 1.1 Å deep: 31.77", "W bonded to O and 10 W, 1.2 Å deep: 31.50", "W bonded to 14 W, 3.4 Å deep: 31.40"], "structure": {"about": "In Å, with z along the outward normal. The atoms with lines are numbered, and the rest of the species and the slab's nearest atoms follow.", "cell_ang": [[10.951, 0.0, 0.0], [-3.65, 10.325, 0.0], [0.0, 0.0, 19.0]], "atoms": ["Ru1 0.00 0.00 0.00", "O2 -1.50 4.62 -0.48", "O3 -0.44 2.04 -0.37", "O4 0.41 -1.92 -0.03", "W5 -1.08 -1.69 -1.56", "W6 -1.84 0.95 -1.54", "W7 -0.20 3.71 -1.70", "W8 0.89 1.28 -1.77", "W9 1.57 -1.41 -1.63", "O 5.00 2.03 -0.53", "O -3.25 1.93 -0.55", "W 6.27 1.09 -1.78", "W 5.22 3.69 -1.71", "W -1.20 6.27 -1.66", "W 3.58 1.05 -1.68", "O -1.67 -3.39 -0.53", "O 1.26 4.60 -0.54", "O -2.57 -0.77 -0.44", "O 2.33 2.13 -0.53", "W -2.89 3.62 -1.71", "O 3.13 -0.58 -0.48", "W 1.72 2.40 -3.98", "W -0.24 -4.21 -1.75", "W 0.75 4.97 -3.91", "W -1.04 2.34 -3.90", "O -4.26 4.53 -0.54", "W -1.98 -2.81 -3.93", "W 0.76 -2.79 -3.90", "W 2.58 3.71 -1.77", "W -0.13 -0.23 -3.89", "W 2.62 -0.20 -3.94", "W -2.85 -0.25 -3.90", "W -3.90 -1.44 -1.75", "W 4.40 -1.55 -1.70"]}, "run_times": ["the ground state of a slab in VASP, in PBEsol and then RPBE and then r²SCAN (77 atoms): 4,614 s on 16 vCPUs (AMD EPYC).", "a core hole of a slab in VASP, in PBEsol and then RPBE and then r²SCAN, 9 runs (77 atoms): 3,034 to 6,607 s each on 16 vCPUs (AMD EPYC, Intel Xeon)."]}